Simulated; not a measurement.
{"formula": "CuI", "space_group": "F-43m", "property": "the optical frequencies, with the atoms that move in each", "method": {"name": "lattice dynamics at Γ, starting from the crystal as relaxed in SCAN", "program": "VASP 6.6.1", "run_in": "SCAN", "as_run": ["VASP calculated the vibrations at Γ from displacements in SCAN, for the relaxed crystal."], "in_general": "The harmonic frequencies at the zone centre of the primitive cell are calculated in the ground state's own method and magnetic order, for a metal or an insulator. They leave out the longitudinal shift, anharmonicity and the rest of the zone, so they can't show that a crystal is stable. Against 15 or more crystals' measurements, r²SCAN's and HSE06's highest frequency was typically 2 or 3% off, more if soft. Our DFT code gives the force constants, or VASP the forces on displaced atoms, from which our own scripts take them. The scripts impose the crystal's symmetry and the acoustic sum rule, and find the modes."}, "notes": ["VASP calculated the vibrations at Γ from displacements in SCAN, for the relaxed crystal."], "values": {"lowest_optical_vibration_at_Γ_in_cm⁻¹": 125, "highest_vibration_at_Γ_without_the_longitudinal_shift_in_cm⁻¹": 125}, "structure": {"cell": {"a": 6.001}, "sites": [["Cu", "4a", 0, 0, 0], ["I", "4c", 0.25, 0.25, 0.25]], "relaxed_in": "SCAN", "starting_structure": "a measured one from the Crystallography Open Database"}, "notes_on_the_results": {"notes": ["Optical vibrations at Γ in cm⁻¹: 125 (×3). Its kinetic energy is 67% Cu and 33% I. In a polar crystal these are the transverse frequencies.", "Each element's frequency in cm⁻¹, if one of its atoms moved in every primitive cell, all in step, with the other atoms held, as a root mean square over sites and directions: Cu 102 and I 72. The root mean square of all the frequencies at Γ, with the three acoustic ones as zero, is 88 cm⁻¹."]}, "run_times": {"this_calculation": ["VASP, SCAN forces in one displaced cell for Γ phonons, 4 runs (2 atoms, 7×7×7 k-mesh): 46 to 55 s each on 16 vCPUs, summing to 3.3 min."]}}